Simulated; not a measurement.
{"formula": "Rb2NaCrBr6", "space_group": "Fm-3m", "property": "electric field gradients and quadrupole couplings", "method": {"name": "r²SCAN+U+rVV10 (U = 1 eV on Cr)", "program": "dft", "known_error": "In our tests on 74 crystals, none a known magnet or with a U, 83 quadrupole couplings lay typically 10% from the measured ones, but small ones can be far off, and in four salts with nearly degenerate d orbitals Fe's Mössbauer splittings were mostly 1.6 to 3 times too large."}, "notes": ["The gradients are for atoms at rest. Vzz is the tensor's principal value of largest size. A coupling is the size of eQVzz/h, for the isotope's tabulated quadrupole moment Q (Stone, IAEA, INDC(NDS)-0833, 2021).", "The gradients are those of the magnetic state, whose order, uneven filling of the orbitals or slight distortion can give a site a gradient or an asymmetry that the structure's symmetry forbids. Where it makes a site's atoms differ, the largest is given. An NQR line leaves out the hyperfine field of that order, which would split it.", "The remaining notes are on the crystal's structure and ground state.", "In our tests on five chlorides and bromides, the gap in r²SCAN with a U was up to 1.5 eV too narrow.", "r²SCAN+U+rVV10 can choose the wrong magnetic order, or give one to a crystal that really has none."], "values": {"sites": {"Rb": {"Vzz_1e21_V_per_m2": 0.0}, "Na": {"Vzz_1e21_V_per_m2": 0.0}, "Cr": {"Vzz_1e21_V_per_m2": -0.008, "asymmetry": 0.0, "isotope": "53Cr", "quadrupole_coupling_size_MHz": 0.03, "highest_NQR_line_MHz": 0.015}, "Br": {"Vzz_1e21_V_per_m2": 26.2, "asymmetry": 0.0, "Vzz_axis": "along ⟨100⟩ (towards a neighbouring Cr)", "isotope": "79Br", "quadrupole_coupling_size_MHz": 195, "highest_NQR_line_MHz": 97.7}}}, "structure": {"cell": {"a": 10.657}, "sites": [["Rb", "8c", 0.25, 0.25, 0.25], ["Na", "4a", 0, 0, 0], ["Cr", "4b", 0.5, 0.5, 0.5], ["Br", "24e", 0.2645, 0, 0]], "relaxed_in": "r²SCAN+U+rVV10 (U = 1 eV on Cr)", "starting_structure": "a calculated one from the Alexandria database"}, "ground_state": {"method": "r²SCAN+U+rVV10", "program": "dft", "energy_above_hull_meV_per_atom": 18, "magnetic_order": "antiferromagnetic"}, "notes_on_the_results": {"notes": ["Among the atoms of Br, Vzz lies along 3 different directions.", "By Löwdin's projections, Br's p orbital along the axis of Vzz holds 1.70 electrons, and the two across it 1.94 each on average. These counts move charge from anions to cations, so they compare only between sites with like neighbours, and to about 0.03 electron. In our tests such counts followed large changes of a gradient, but not always those of about 10%."]}, "run_times": {"this_property": ["r²SCAN+U+rVV10 single point with electric field gradients (20 atoms, 64 k-points, spin-polarised): 12 s on 16 vCPUs (AMD EPYC).", "r²SCAN+U+rVV10 single point (20 atoms, 64 k-points, spin-polarised): 34 s on 16 vCPUs (Intel Xeon).", "Together these used 12 vCPU-minutes."]}}